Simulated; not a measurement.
{"formula": "La3Ir2PdSn3", "space_group": "P-62m", "property": "relaxed structure and formation energy", "method": {"name": "r²SCAN", "program": "our DFT code", "known_error": "On alloys and other crystals with few anions or none in our tests, it missed measured formation enthalpies by 0.05 eV per atom and volumes by 1.5% on average. Its competing phases and elements may have used any of our builds. Put on one zero, their energies agreed within 0.13 meV per atom in nine of ten, but about one magnetic run in fifty ended in another state."}, "notes": ["A learned potential took the relaxation's first steps, and DFT finished it. No distortion of lower symmetry was looked for, except any that an order of spins or orbitals brings, so the crystal may be unstable against one.", "The values with spin–orbit coupling rest on a further run, with no atom moved. All the others leave it out. In our tests on six compounds, our DFT code and VASP differed by 0.01 eV per atom on average in the coupling's effect on the formation energy.", "The hull is built from a list of measured and predicted phases of these elements, in the same method. Most of those were relaxed by a learned potential and then loosely by DFT, which in a few left the potential's cell as it was.", "In our tests the cohesive energies of 22 transition metals missed by 0.4 eV per atom on average, and a compound carries its elements' errors in proportion.", "The states at the Fermi level are averaged over about 0.1 eV.", "The formation energy is relative to double hcp La, fcc Ir, fcc Pd (ferromagnetic in r²SCAN, unlike the real metal; the moments lower that metal by about 10 meV per Pd atom) and grey Sn.", "Our list of phases has no other structure of this formula, so none was compared.", "r²SCAN puts grey tin, the reference for Sn, about 0.1 eV per atom too far below white tin, the metal (against the real difference in Mehl et al., arXiv:2010.07168). So a metal's formation energy can be about 0.1 eV too high for each Sn atom, as our fit to measured intermetallics also finds, with a wide scatter. That changes its energy above the hull only where elemental Sn is a competing phase."], "structure": {"cell": {"a": 7.569, "c": 4.23}, "sites": [["La", "3f", 0.4194, 0, 0], ["Ir", "2d", "1/3", "2/3", 0.5], ["Pd", "1a", 0, 0, 0], ["Sn", "3g", 0.7493, 0, 0.5]], "relaxed_in": "r²SCAN", "before_relaxation": {"source": "a calculated one from the Open Quantum Materials Database", "space_group": "P-62m", "cell": {"a": 7.597, "c": 4.234}, "sites": [["La", "3f", 0.418, 0, 0], ["Ir", "2d", "1/3", "2/3", 0.5], ["Pd", "1a", 0, 0, 0], ["Sn", "3g", 0.748, 0, 0.5]]}}, "values": {"formation_energy_eV_per_atom": -0.903, "energy_above_hull_meV_per_atom": 25, "cohesive_energy_eV_per_atom": 5.34, "band_gap_eV": 0.0, "states_at_fermi_level_per_eV_per_atom": 0.41, "unenhanced_sommerfeld_coefficient_mJ_per_K2_per_mol_of_atoms": 0.97, "density_g_per_cm3": 10.0, "volume_Å3_per_atom": 23.31, "magnetic_order": "none", "formation_energy_with_spin_orbit_eV_per_atom": -0.892, "band_gap_with_spin_orbit_eV": 0.0, "states_at_fermi_level_with_spin_orbit_per_eV_per_atom": 0.42, "dimensions_of_bonding": 3, "is_polar": false, "nearest_neighbours_Å": {"Pd–Sn": 2.84, "Ir–Sn": 2.89, "La–Ir": 3.1}, "neighbours": {"La": "4 Ir at 3.10 Å, 1 Pd at 3.17 Å, 6 Sn (2 at 3.27 and 4 at 3.48 Å) and 4 La at 3.93 Å", "Ir": "3 Sn at 2.89 Å and 6 La at 3.10 Å", "Pd": "6 Sn at 2.84 Å and 3 La at 3.17 Å", "Sn": "2 Pd at 2.84 Å, 2 Ir at 2.89 Å, 6 La (2 at 3.27 and 4 at 3.48 Å) and 2 Sn at 3.29 Å"}, "lowest_mixture_of_other_formulas": [{"formula": "LaIrSn", "space_group": "P-62m", "share_of_atoms": 0.5, "formation_energy_eV_per_atom": -0.883, "structure_is_from": "the Materials Project"}, {"formula": "La3IrPd2Sn3", "space_group": "P-62m", "share_of_atoms": 0.5, "formation_energy_eV_per_atom": -0.972, "structure_is_from": "OQMD"}], "energy_above_that_mixture_meV_per_atom": 25}, "notes_on_the_results": {"notes": ["No lower state came from starting with parallel or opposed spins."]}, "run_times": {"relaxation_and_ground_state": ["The learned potential PET-MAD, first guess at the structure, which DFT may not use (9 atoms): 16 s on 4 vCPUs (AMD EPYC).", "Our DFT code, r²SCAN single point, 9 runs (9 atoms): from 13 s (225 k-points, light settings) to 29 s (588 k-points) on 4 vCPUs, summing to 3.3 min.", "Our DFT code, r²SCAN single point, 3 runs (18 atoms, spin-polarised, light settings): from 15 s (5×5×5 k-mesh) to 34 s (162 k-points) on 16 vCPUs (AMD EPYC), summing to 68 s.", "Our DFT code, r²SCAN relaxation (9 atoms, 225 k-points, 5 steps): 29 s on 4 vCPUs (AMD EPYC).", "Our DFT code, r²SCAN single point with band energies (9 atoms, 243 k-points, bands at 120 k-points): 19 s on 16 vCPUs (AMD EPYC).", "Our DFT code, r²SCAN single point with density of states (9 atoms, 112 k-points, 896-point k-mesh for the density of states): 21 s on 4 vCPUs (AMD EPYC).", "Our DFT code, r²SCAN+SOC single point with density of states (9 atoms, 112 k-points, 896-point k-mesh for the density of states): 26 s on 16 vCPUs (AMD EPYC).", "Together these used 48 vCPU-minutes."]}}